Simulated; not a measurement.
{"formula": "Zr2RuIr3Si4", "space_group": "P-4m2", "property": "plasma frequency and Fermi velocity", "method": {"name": "r²SCAN", "program": "The DFT code and BoltzTraP2 26.3.1", "known_error": "In our tests on 28 metals, its plasma frequencies missed the measured ones by 13% in the median and were mostly too high, most of all in the magnets Fe and FeSn, at 1.7 and 2.6 times the measured."}, "notes": ["BoltzTraP2 interpolated the bands from 840 irreducible k-points. The sums over the Fermi surface are at 300 K, without spin–orbit coupling. The plasma frequency is Drude's, unscreened. All electrons are taken to have one mean free path λ, which isn't calculated. Correlations that make electrons heavier are left out."], "values": {"plasma_frequency_eV": 3.93, "rms_fermi_velocity_1e5_m_per_s": 4.89, "resistivity_times_mean_free_path_1e-16_ohm_m2": 16.1, "lowest_plasma_frequency_eV": 2.48, "highest_plasma_frequency_eV": 4.48, "resistivity_times_mean_free_path_along_best_axis_1e-16_ohm_m2": 12.3, "resistivity_times_mean_free_path_along_worst_axis_1e-16_ohm_m2": 41.8}, "structure": {"cell": {"a": 4.07, "c": 9.49}, "sites": [["Zr", "2g", 0, 0.5, 0.2523], ["Ru", "1a", 0, 0, 0], ["Ir", "1b", 0.5, 0.5, 0], ["Ir", "2g", 0, 0.5, 0.6288], ["Si", "1c", 0.5, 0.5, 0.5], ["Si", "1d", 0, 0, 0.5], ["Si", "2g", 0, 0.5, 0.8715]], "relaxed_in": "r²SCAN", "starting_structure": "a calculated one from the Alexandria database"}, "ground_state": {"method": "r²SCAN", "program": "dft", "energy_above_hull_meV_per_atom": 40, "magnetic_order": "none"}, "notes_on_the_results": {"notes": ["The plasma frequency is 4.48 eV in the ab plane and 2.48 along c, with a root mean square of 3.93. On their own k-mesh, these sums have 0.39 states per eV and atom at the Fermi level.", "The resistivity times λ is 12.3 × 10⁻¹⁶ Ω m² in the ab plane and 41.8 along c, with a harmonic mean of 16.1."]}, "run_times": {"this_property": ["r²SCAN single point with band energies (10 atoms, 294 k-points, bands at 60 k-points): 24 s on 4 vCPUs (Intel Xeon).", "r²SCAN single point with band energies, 6 runs (10 atoms, 294 k-points): from 10 s (bands at 135 k-points) to 24 s (bands at 840 k-points) on 16 vCPUs (Intel Xeon), summing to 1.9 min.", "BoltzTraP2, band interpolation and Boltzmann transport, 4 runs (10 atoms, 7 bands): from 3 s (60 irreducible k-points) to 6 s (840 irreducible k-points) on 4 vCPUs (AMD EPYC), summing to 16 s.", "Together these used 34 vCPU-minutes."]}}